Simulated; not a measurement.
{"formula": "CsCrP2O2Se5", "space_group": "P1", "property": "effective masses", "method": {"name": "r²SCAN+rVV10 without spin–orbit coupling or phonons, as the bare bands' conductivity masses, averaged over each edge's carriers at 300 K", "program": "The DFT code and BoltzTraP2 26.3.1"}, "notes": ["A carrier's mass is the harmonic mean over directions.", "The distance to the next band is the least at one k-point, among the states within 0.1 eV of the edge.", "The moments are held in their order, which a real crystal may have lost at 300 K. Another order, even of nearly the same energy, can halve or double a heavy mass.", "Values are capped at 50 mₑ. A heavier mass is only rough, and the interpolation's noise can make it far too light.", "The remaining notes are on the crystal's structure and ground state.", "Without a U, the gap in r²SCAN+rVV10 of a compound with moments on an open d shell can be several times too narrow.", "r²SCAN+rVV10 can choose the wrong magnetic order, or give one to a crystal that really has none."], "caution": "Some of these results are doubtful; see the notes after them.", "structure": {"cell": {"a": 5.801, "b": 6.361, "c": 8.053, "alpha": 82.52, "beta": 76.91, "gamma": 70.28}, "sites": [["Cs", "1a", 0, 0, 0], ["Cr", "1a", 0.6732, 0.1942, 0.5546], ["P", "1a", 0.3878, 0.0876, 0.2719], ["P", "1a", 0.8583, 0.5282, 0.6638], ["O", "1a", 0.5852, 0.1206, 0.3594], ["O", "1a", 0.7441, 0.3415, 0.7416], ["Se", "1a", 0.1168, 0.9574, 0.4656], ["Se", "1a", 0.1357, 0.4365, 0.1929], ["Se", "1a", 0.2361, 0.4532, 0.7059], ["Se", "1a", 0.6215, 0.8562, 0.7624], ["Se", "1a", 0.7605, 0.5484, 0.3956]], "relaxed_in": "r²SCAN+rVV10", "starting_structure": "a calculated one from the Open Quantum Materials Database"}, "values": {"electron_mass_mₑ": 3.4, "electron_masses_by_direction_mₑ": {"at 7° from [1−10]": 1.4, "at 13° from [110]": 5.2, "normal to the ab plane": "over 50"}, "electron_density_of_states_mass_mₑ": 5.3, "effective_density_of_conduction_states_at_300_K_per_cm3": 3e+20, "distance_to_the_next_conduction_band_of_its_spin_eV": 0.21, "hole_mass_mₑ": 5.7, "hole_masses_by_direction_mₑ": {"at 11° from the normal to the bc plane": 2.6, "at 2° from b": 7.1, "at 2° from the normal to the ab plane": "over 50"}, "hole_density_of_states_mass_mₑ": 6.3, "effective_density_of_valence_states_at_300_K_per_cm3": 4e+20, "distance_to_the_next_valence_band_of_its_spin_eV": 0.08}, "ground_state": {"method": "r²SCAN+rVV10", "program": "dft", "energy_above_hull_meV_per_atom": 196, "magnetic_order": "antiferromagnetic", "kind_of_order_is_decided_in_this_method": false}, "notes_on_the_results": {"notes": ["Electrons: 1.44 mₑ at 7° from [1−10], 5.16 at 13° from [110] and 280 normal to the ab plane, with a harmonic mean of 3.37. Their density-of-states mass, with all bands and valleys, is 5.26 mₑ. At the edge's own wavevector, the next band of its spin lies 0.30 eV higher. Among the states within 0.1 eV of the edge, that vertical distance falls to about 0.21 eV.", "Holes: 2.65 mₑ at 11° from the normal to the bc plane, 7.09 at 2° from b and 85 at 2° from the normal to the ab plane, with a harmonic mean of 5.65. Their density-of-states mass, with all bands and valleys, is 6.31 mₑ. At the edge's own wavevector, the next band of its spin lies 0.31 eV lower. Among the states within 0.1 eV of the edge, that vertical distance falls to about 0.08 eV.", "The magnetic cell is twice as large as the crystal's primitive cell. That folds the bands, so the next band can be the same one, brought from another wavevector.", "The remaining notes are on the crystal's structure and ground state.", "The crystal's relaxation began in space group C2 with 11 atoms in the primitive cell, and didn't keep that symmetry.", "The magnetic order is undecided, since the orders that were compared may have ended in different structures or states.", "Against the structure on which the magnetic orders were first compared, the lowest one's relaxation strains the crystal by up to 15.5% and shifts atoms by up to 1.10 Å.", "Relaxed from the crystal's structure, a start with parallel spins ends as low or lower, so the magnetic order is in doubt."], "on_the_method": {"known_error": "We have no test on magnets or on bands as narrow as its electrons' and holes', whose masses depend strongly on the functional, and whose real carriers often hop as small polarons."}}, "run_times": {"this_property": ["r²SCAN+rVV10 single point with band energies, 6 runs (22 atoms, 84 k-points, spin-polarised): from 22 s (bands at 1 k-point) to 5.0 min (bands at 276 k-points) on 16 vCPUs, summing to 16 min.", "BoltzTraP2, band interpolation and Boltzmann transport (22 atoms, 16 bands, 417 irreducible k-points): 6 s on 4 vCPUs (AMD EPYC).", "Together these used 4.3 vCPU-hours."]}}